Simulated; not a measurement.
{"formula": "PdSbSe", "space_group": "P2_13", "property": "phonon-limited electrical resistivity", "method": {"name": "Harmonic phonons and their coupling to the electrons by linear response in r²SCAN, without spin–orbit coupling, and then the Boltzmann equation, whose result our own script scales to the converged plasma energy", "program": "dft", "known_error": "In our tests it gave 0.35 to 1.6 times the measured resistivities of 37 compounds, and typically 0.85 times."}, "notes": ["The mesh of phonons stands for a supercell 11 Å wide. The electrons' smearing of 0.4 eV, with which the phonons were calculated, can hide a weak charge-density wave. For the sums over the Fermi surface, the phonons and their coupling were interpolated onto a much denser mesh.", "The wire is a square one along an edge of the cubic cell, whose walls scatter every electron diffusely. Wires in other directions may differ: in our two tests on cubic metals, they gave up to 7% more in NiAl, and about twice as much in ReO₃.", "In our tests on 20 superconductors, λ in r²SCAN was typically 1.5 times the value inferred from experiment."], "caution": "Some of these results are doubtful; see the notes after them.", "values": {"resistivity_300K_microohm_cm": 46, "resistivity_rise_300K_percent_per_K": 0.35, "resistivity_77K_microohm_cm": 8.0, "resistivity_of_8nm_wire_along_best_of_three_axes_300K_microohm_cm": 95, "current_weighted_mean_free_path_300K_nm": 9.1, "drude_lifetime_300K_fs": 13, "electronic_thermal_conductivity_by_wiedemann_franz_300K_W_per_m_K": 16, "plasma_energy_eV": 2.9, "root_mean_square_fermi_speed_1e6_m_per_s": 0.36, "states_of_both_spins_at_fermi_level_per_eV_per_atom": 0.54, "electron_phonon_coupling_lambda": 0.43, "transport_electron_phonon_coupling": 0.42, "phonon_energy_below_which_half_of_the_transport_coupling_lies_meV": 15, "phonon_energy_below_which_half_of_the_resistivity_at_77K_lies_meV": 12}, "structure": {"cell": {"a": 6.389}, "sites": [["Pd", "4a", 0.2515, 0.2515, 0.2515], ["Sb", "4a", 0.6283, 0.6283, 0.6283], ["Se", "4a", 0.8675, 0.8675, 0.8675]], "relaxed_in": "r²SCAN", "starting_structure": "a measured one from the Crystallography Open Database"}, "ground_state": {"method": "r²SCAN", "program": "dft", "energy_above_hull_meV_per_atom": 0, "magnetic_order": "none"}, "notes_on_the_results": {"notes": ["The density of states is averaged over much less than 0.1 eV, and a mean over that range differs from it.", "In μΩ cm, the resistivity is 1207 times the transport coupling, λ_tr, over the square of the plasma energy in eV, times 0.97 for how fully 300 K excites the phonons, and times 0.80 for the rest: the current favours the states that scatter least, and the bands change within kT of the Fermi level. The rise with temperature and the value at 77 K are by Ziman's formula, which at 77 K lay 10 to 80% above the full Boltzmann equation in our tests.", "The mean free path isn't scaled to the converged plasma energy, and its convergence with the mesh for the Fermi surface wasn't checked. With an eighth of the points on the mesh for the Fermi surface, the resistivity comes out 1% lower, and the wire's differs by 1%. The full mesh's density of states is within 3% of the converged one. The phonons' own mesh wasn't refined. At q = (0.5, 0, 0) and q = (0.5, 0.5, 0.5) in the reciprocal axes of the cell that is given, where a distortion would double the primitive cell, the phonons are merely interpolated, so an instability there could be missed.", "The Fermi level lies on a narrow peak, where the density of states is 35% above its mean over about 0.2 eV either way. The smeared phonons don't feel that peak, and scattering would wash it out, so λ may be too high."]}, "run_times": {"this_property": ["r²SCAN single point, 2 runs (12 atoms): 9 s (32 k-points) and 26 s (432 k-points) on 4 vCPUs (AMD EPYC).", "r²SCAN relaxation (12 atoms, 128 k-points, 2 steps): 16 s on 4 vCPUs (AMD EPYC).", "r²SCAN DFPT electron–phonon coupling with its ground state, Boltzmann resistivity and Eliashberg equations (12 atoms, 108 k-points, 4-point q-mesh, 2,048-point fine k- and q-mesh): 21 min on 60 vCPUs (Intel Xeon).", "Together these used 21 vCPU-hours."]}}